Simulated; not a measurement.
{"formula": "UAs2", "space_group": "P2_1/m", "property": "relaxed structure and ground state", "method": {"name": "PBE0", "program": "dft", "in_general": "The crystal is relaxed with density functional theory in a plane-wave PAW code, using PBE0, a hybrid functional with a quarter of exact exchange, with spin. DFT starts from a learned potential's guess (PET-MAD or PET-OMat) where that lies near the starting structure, and from the starting structure too where the guess goes far. A few collinear magnetic orders are tried wherever a moment survives, and the relaxation keeps the starting symmetry unless such an order lowers it. All this is at 0 K, for perfectly ordered crystals, without zero-point energy, spin–orbit coupling, a Hubbard U or long-range dispersion forces. Here r²SCAN relaxes each crystal first and searches its magnetic orders. PBE0 then relaxes it again on a coarser k-mesh, and its energy is corrected to the usual mesh by the change that r²SCAN shows between the two. In HSE06, where we tested it, that leaves an error of about 2 meV per atom in an insulator, and up to 20 in a metal. Where both functionals give a crystal no moments and a gap of over 0.15 eV, and r²SCAN shows that the coarser mesh displaces its structure, that is corrected in the same way.", "caveats": ["Elemental U has several states of the f electrons in PBE0, and we haven't checked that the lowest is found. So a formation energy is less sure than usual.", "The moments on uranium are the spins alone, without the orbital moment, which opposes the spin and is usually as large or larger. The real moments on uranium, and their order, may be quite different, and in many such metals they vanish."]}, "notes": ["The moments on uranium are the spins alone, without the orbital moment, which opposes the spin and is usually as large or larger. The real moments on uranium, and their order, may be quite different, and in many such metals they vanish.", "Uranium has no stable isotope, so this crystal is radioactive.", "PBE0 began from r²SCAN's result, and ran on a coarser k-mesh. Its energy is corrected to the usual mesh by the change that r²SCAN shows between the two, which in a metal leaves it uncertain by 5 to 20 meV per atom.", "Elemental U has several states of the f electrons in PBE0, and we haven't checked that the lowest is found. So a formation energy is less sure than usual."], "caution": "Some of these results are doubtful; see the notes after them.", "structure": {"cell": {"a": 4.014, "b": 3.946, "c": 8.352, "beta": 91.23}, "sites": [["U", "2e", 0.2387, 0.25, 0.282], ["As", "2e", 0.253, 0.25, 0.6374], ["As", "2e", 0.7208, 0.25, 0.999]], "relaxed_in": "PBE0", "starting_structure": "a measured one from the Crystallography Open Database", "before_relaxation": {"space_group": "P4/nmm", "origin_choice": 2, "cell": {"a": 3.954, "c": 8.116}, "sites": [["U", "2c", 0.25, 0.25, 0.2827], ["As", "2a", 0.75, 0.25, 0], ["As", "2c", 0.25, 0.25, 0.641]]}}, "values": {"volume_Å3_per_atom": 22.04, "density_g_per_cm3": 9.74, "formation_energy_eV_per_atom": -1.11, "band_gap_eV": 0.0, "magnetic_order": "antiferromagnetic", "net_spin_moment_μB_per_formula_unit": 0.0, "largest_atomic_spin_moment_μB": 1.94}, "measured": ["Measured at an unlisted temperature, in space group P4/nmm: a = 3.954 Å and c = 8.116 Å (Journal de Physique (Paris) 26, 561, 1965; COD 1541347). The relaxed volume is 4.2% larger. The relaxed crystal is less symmetric than the measured one: its cell's shape differs by strains of up to 2.1%, and its atoms are displaced by up to 0.12 Å."], "notes_on_the_results": {"notes": ["Relaxed UAs₂: space group P2_1/m, 6 atoms in the primitive cell, 22.04 Å³ per atom, 9.74 g/cm³", "The crystal began in space group P4/nmm with 6 atoms in the primitive cell, and lost some of that symmetry.", "Neighbours: U has 9 As at 2.88 to 3.11 Å. As1 has 5 U (2 at 2.88, 2 at 2.91 and 1 at 2.97 Å). As2 has 4 As (2 at 2.65 and 2 at 2.99 Å, the nearest two 96° apart) and 4 U (2 at 3.07, 1 at 3.09 and 1 at 3.11 Å). The shortest U–U distance is 3.95 Å.", "Formation energy: −1.110 eV per atom, from α-U (space group Cmcm) and grey As (space group R-3m).", "Magnetism: antiferromagnetic, with no net moment. Spins are parallel out to 3.95 Å, and opposed in all of the U–U pairs at 4.01 Å and in half at 4.60 Å. The spins form (100) layers 1.9 to 2.1 Å apart, two up and two down. The moments within atomic spheres, whose radii are about 0.4 of each atom's shortest bond and so grow with it, are U ±1.94, As2 ±0.03, As1 ±0.03 μB. This order is the lowest that a search in r²SCAN found from seven collinear starts. In r²SCAN itself, the best order with opposed spins lies 52 meV per U below parallel spins.", "A second start, with a U on the open shells, didn't converge in at least one of the states that were compared. So a lower state may have been missed, which can lie 0.2 eV per atom below this one.", "r²SCAN had relaxed the crystal to 21.90 Å³ per atom.", "Band gap (PBE0): none, so it is a metal. The run keeps the crystal's symmetry, so it would miss a gap that needs orbitals or charges to order."]}, "run_times": {"this_calculation": ["r²SCAN single point, 13 runs: from 16 s (6 atoms, 64 k-points, spin-polarised) to 7.0 min (12 atoms, 64 k-points, spin-polarised) on 4 vCPUs, summing to 18 min.", "r²SCAN single point, 8 runs (12 atoms, spin-polarised): from 26 s (192 k-points, light settings) to 9.3 min (350 k-points) on 16 vCPUs, summing to 21 min.", "r²SCAN relaxation, 4 runs (spin-polarised): from 48 s (6 atoms, 294 k-points, 8 steps) to 26 min (12 atoms, 168 k-points, 12 steps) on 16 vCPUs (AMD EPYC), summing to 35 min.", "r²SCAN relaxation, with its SCF unconverged (12 atoms, 168 k-points, spin-polarised): 2.5 min on 16 vCPUs (AMD EPYC).", "PBE0 single point, 3 runs (12 atoms, 64 k-points, spin-polarised): 17 to 45 min each on 16 vCPUs, summing to 82 min.", "PBEsol+U single point, 4 runs (12 atoms, 12 k-points, spin-polarised): 14 to 33 s each on 4 vCPUs (AMD EPYC), summing to 91 s.", "PBEsol+U search for the lowest filling of the orbitals, 2 runs (12 atoms, 12 k-points, spin-polarised, light settings): 66 s to 7.1 min each on 4 vCPUs (AMD EPYC).", "PBE0 single point, with its SCF unconverged, 2 runs (12 atoms, 64 k-points, spin-polarised): 4.4 min each on 16 vCPUs (AMD EPYC).", "PBE0 relaxation, 2 runs (12 atoms, 64 k-points, spin-polarised, 6 steps): 54 to 96 min each on 16 vCPUs.", "Together these used 82 vCPU-hours."]}}